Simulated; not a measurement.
{"step": "CH3CCH* → CH2CCH* + H*", "face": "θ-CuAl₂(001)", "about": "Part of a network of reactions for the thermal atomic layer deposition of CuAl2 on itself. The slab was cut from the crystal at rev-vdW-DF2's lattice (a = 6.044, c = 4.870 Å), and is 7.1 Å thick, with its lowest 55% of atoms held and Al outermost. In rev-vdW-DF2 it had the lowest surface energy of 29 endings of 9 low-index faces that aren't polar, each in its smallest cell, at chemical potentials midway between those of the film's equilibria with its two neighbouring solids. In rev-vdW-DF2's tests of this slab with Cl, CO and an adatom, a finer k-mesh than the energies' moved an energy of adsorption by up to 0.07 eV (5.8%), a wider cell (where the site was the same) by 0.02 eV (1.8%), and more held layers by 0.10 eV (8.0%), where the percentages are of those energies' mean size. The film is taken to be this form of the crystal, though it may grow in another, or be amorphous.", "method": "Plane-wave PAW DFT in our DFT code. rev-vdW-DF2 made the structures and vibrations, from starts that learned potentials proposed, and r²SCAN+rVV10, optB88-vdW and RPBE are single points on those structures. optB88-vdW is close kin to rev-vdW-DF2, so their agreement shows little, and RPBE has no dispersion, so it binds large fragments too weakly. A star marks what is adsorbed. Each fragment is alone in its cell on a clean face, where a film that grows is crowded and rough. Energies are electronic, with no zero-point energy unless they say so. The slab is Al64Cu24, with its lowest 48 atoms held, in a cell of 1.46 nm² by 25 Å, with a dipole correction. Its k-mesh is 3×3 for structures and 3×3 for energies, which are extrapolated from a Gaussian smearing of 0.2 eV. Each energy had a search for lower electronic states. rev-vdW-DF2's also tested for a magnet, and the other methods have spin only where it found one. Wavenumbers are with the slab held still, so by the reduced mass the stretch of a bond to one of its atoms is too low, by up to about half where that atom is much the lighter. Reactants and products are each at their lowest found, and apart, from runs that aren't among those timed here. Free molecules and solids were relaxed in rev-vdW-DF2 too, in cells and meshes of their own, and each method has one cutoff for them and the slab. Atoms count as bonded within 1.22 times the sum of their covalent radii plus 0.1 Å, and hollows of different stacking aren't told apart.", "search": "The learned potential PET-MAD began 18 scans and 40 guesses with the bonds half made, and refined the lowest, which it also tried at 24 other places. Another learned potential climbed from 32 copies of the lowest tops. DFT tried 2 of the lowest paths, and a lower one may exist. Moves between sites and conformers are taken to be faster than the step. One calculator jumped between all these structures, which is the likely cause of any warning on its trajectory's energy.", "known_errors": ["Against 15 barriers of small molecules on Ru, Rh, Ir and NiAl, derived from measurements (three are those of functionals that match molecular beams, one of them RPBE), the mean absolute error was 0.41 eV (46% of the mean size) in rev-vdW-DF2, 0.50 (55%) in r²SCAN+rVV10, 0.35 (39%) in optB88-vdW and 0.16 (18%) in RPBE. On average rev-vdW-DF2 put the 7 from the gas 0.56 eV (77%) too low, the 5 splittings on the surface 0.29 eV (31%) too low and the 3 recombinations 0.28 eV (22%) too high. In rev-vdW-DF2, 29 differences between them of over 0.2 eV (0.87 on average) were 58% off, and 86% had the right sign. So rev-vdW-DF2 missed our pass mark (0.2 eV and 25%, with differences under 50% off and 85% right in sign). RPBE met it. Trends between faces are barely tested. No measured case had a halogen, a precursor or a large ligand, or was on Mo or a silicide.", "A random 162 steps were searched again on PET-MAD alone, about three times as hard and from another seed. In rev-vdW-DF2 its top was over 0.1 eV lower (about 14% of a typical barrier) in 24, and that much higher in 11. Only 10 of the lower ones were converged saddles that lead to the products, and those were at most 0.5 eV lower.", "As a test of the program alone, VASP made r²SCAN+rVV10 single points on the same structures for 1099 steps of smaller fragments without spin. Its barriers differed from our DFT code's by a mean 0.004 eV (0.6% of their mean size), and by at most 0.03."], "outcome": "The top is a saddle that was converged on DFT's forces, with a negative curvature along its mode. DFT relaxations from its two sides gave the structures before and after it. Those could stop at 0.05 eV/Å, so either may be a shelf and no true minimum.", "top_above_the_reactants_eV": {"rev-vdW-DF2": 1.14, "r²SCAN+rVV10": 1.35, "optB88-vdW": 1.11, "RPBE": 1.25, "range": "0.24 eV, 20% of their mean size (0.24 eV without RPBE)"}, "top_above_the_free_molecule_eV": {"rev-vdW-DF2": -1.07, "r²SCAN+rVV10": -1.1, "optB88-vdW": -1.14, "RPBE": -0.33, "range": "0.81 eV, 89% of their mean size (0.07 eV without RPBE)", "signs": "agree"}, "reaction_energy_eV": {"rev-vdW-DF2": 0.21, "r²SCAN+rVV10": 0.37, "optB88-vdW": 0.11, "RPBE": 0.32, "range": "0.26 eV, 103% of their mean size (0.26 eV without RPBE)", "signs": "agree"}, "rates": {"about": "By transition-state theory, at kT/h over the highest in free energy of the top and the two sides, with no tunnelling, diffusion or count of equivalent paths. Where two fragments meet, a constant is per site, and is to be multiplied by both coverages. The adsorbate's atoms vibrate harmonically on a rigid slab, with imaginary modes and those under 50 cm⁻¹ raised to that, which understates the entropy of what is loosely bound.", "°C": [200, 300, 400], "forward": {"rev-vdW-DF2_zero_point_change_to_the_top_eV": -0.18, "rev-vdW-DF2_prefactor_over_the_top_at_300_°C_per_s": "9.6e+11", "log10_rate_constant_per_s": {"rev-vdW-DF2": [1.8, 3.6, 4.9], "r²SCAN+rVV10": [-0.5, 1.7, 3.3], "optB88-vdW": [2.1, 3.8, 5.1], "RPBE": [0.5, 2.6, 4.0], "range": [2.6, 2.1, 1.8], "range_without_RPBE": [2.6, 2.1, 1.8]}}, "backward": {"rev-vdW-DF2_zero_point_change_to_the_top_eV": -0.04, "rev-vdW-DF2_prefactor_over_the_top_at_300_°C_per_s": "7.7e+12", "log10_rate_constant_per_s": {"rev-vdW-DF2": [3.4, 5.1, 6.3], "r²SCAN+rVV10": [2.9, 4.7, 5.9], "optB88-vdW": [2.7, 4.5, 5.7], "RPBE": [3.4, 5.1, 6.2], "range": [0.7, 0.6, 0.6], "range_without_RPBE": [0.7, 0.6, 0.6]}}, "from_the_gas": {"about": "Of an ideal gas that is trapped at every collision, and then either leaves or takes this step, on 15 sites a nm².", "collisions_per_site_and_s_at_10_Pa": [13000.0, 12000.0, 11000.0], "log10_chance_per_collision": {"rev-vdW-DF2": [0.0, 0.0, 0.0], "r²SCAN+rVV10": [0.0, 0.0, 0.0], "optB88-vdW": [0.0, 0.0, 0.0], "RPBE": [-0.4, -1.1, -1.5], "range": [0.4, 1.1, 1.5], "range_without_RPBE": [0.0, 0.0, 0.0]}}}, "in_rev-vdW-DF2": {"apart": {"CH3CCH*": "C to 2 Al; C to 1 Al", "CH2CCH*": "C to 2 Al; C to 1 Al (×2)", "H*": "H to 1 Al"}, "along_the_path": {"before": {"eV_against_the_top_on_the_structures_mesh": -1.15, "parting_C4–H7_Å": 1.1, "bonded": "C to 2 Al; C to 1 Al"}, "top": {"eV_against_the_top_on_the_structures_mesh": 0.0, "parting_C4–H7_Å": 1.7, "bonded": "C to 2 Al; C to 1 Al; H to 1 Al"}, "after": {"eV_against_the_top_on_the_structures_mesh": -0.73, "parting_C4–H7_Å": 4.45, "bonded": "C to 2 Al; C to 1 Al; H to 1 Al"}}, "at_the_top": {"bonds_to_the_slab_Å": {"C1–Al(s)": [2.01, 2.03], "C3–Al(s)": [1.99], "H7–Al(s)": [1.79]}, "own_bonds_Å": {"C1–H2": 1.11, "C1–C3": 1.47, "C3–C4": 1.4, "C4–H5": 1.1, "C4–H6": 1.09}, "bader_charge_e": -2.42, "bader_charges_e": {"C1": -1.27, "H2": 0.01, "C3": -0.67, "C4": -0.07, "H5": 0.02, "H6": 0.01, "H7": -0.44}, "work_function_eV": {"clean": 4.06, "with_it": 4.14}, "largest_move_of_a_slab_atom_Å": 0.64, "wavenumbers_cm-1": "1002i 183 218 265 374 418 449 506 583 712 819 876 940 1044 1122 1138 1322 1447 2905 2972 3062", "structure_Å": "C1 0.00 0.00 1.45; H2 0.64 -0.43 2.24; C3 -0.66 1.27 1.75; C4 -0.18 2.18 2.70; H5 0.54 1.86 3.46; H6 -0.79 3.04 2.99; H7 0.94 3.20 1.94; Al(s) -0.91 -1.25 0.16; Al(s) 1.13 0.80 -0.04; Al(s) -1.93 1.81 0.31; Al(s) 1.79 3.81 0.48"}}, "notes": ["No barrier was sought between the gas and its adsorbed state."], "run_times": ["a search for a fragment's poses with the learned potential PET-MAD (95 atoms): 435 s on 16 vCPUs (AMD EPYC).", "a search for a step's saddles with the learned potential PET-MAD (95 atoms): 744 s on 16 vCPUs (Intel Xeon).", "rev-vdW-DF2 search for a saddle and its ends in our DFT code, with the learned potential PET-MAD choosing the steps (95 atoms): 875 s on 16 vCPUs (AMD EPYC).", "rev-vdW-DF2 relaxation of a slab in our DFT code (88 atoms): 45 s on 16 vCPUs (AMD EPYC).", "rev-vdW-DF2 single point on a slab in our DFT code, with a search for lower electronic states, 3 runs (88 to 95 atoms): 29 to 314 s each on 16 vCPUs (AMD EPYC).", "r²SCAN+rVV10 single point on a slab in our DFT code, with a search for lower electronic states, 2 runs (88 to 95 atoms): 112 to 309 s each on 16 vCPUs (AMD EPYC, Intel Xeon).", "optB88-vdW single point on a slab in our DFT code, with a search for lower electronic states, 2 runs (88 to 95 atoms): 32 to 141 s each on 16 vCPUs (AMD EPYC, Intel Xeon).", "RPBE single point on a slab in our DFT code, with a search for lower electronic states, 2 runs (88 to 95 atoms): 34 to 40 s each on 16 vCPUs (AMD EPYC).", "searches for saddles and their ends with a learned potential, and not DFT (95 atoms): 21 s on one shared H100.", "rev-vdW-DF2 force constants of an adsorbate by finite differences in our DFT code, 2 runs (95 atoms): 425 to 1,362 s each on 16 vCPUs (AMD EPYC, Intel Xeon)."]}